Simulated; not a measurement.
{"formula": "AgMo3O6(PO4)2", "space_group": "P2_1/m", "property": "surface energy and band edges", "of": {"face": "(1 0 -1)", "termination": "Ag (out of AgMo), with 2 O at 0.65 Å, Mo at 1.51 Å, O at 2.10 Å, O at 2.58 Å, O at 2.88 Å, O at 3.25 Å, Mo (out of AgMo) at 3.78 Å and P at 3.97 Å beneath it as cut"}, "method": {"name": "r²SCAN+U (U = 2.7 eV on Mo) on a slab, with HSE06 for the band edges that are marked so", "program": "dft", "known_error": "Magnets with a gap are untested, and on ten faces of other crystals ionisation energies were on average 0.8 eV too low in r²SCAN and 0.4 eV off in HSE06, and up to 1.7 and 1.1 too low. No slab in those tests had a U."}, "notes": ["Those differ slightly, which adds to the error of any difference between the runs, and can by itself fail a check.", "The slab was started in the crystal's magnetic order, and no other was tried at the face.", "The band edges are the crystal's own, and leave out the face's states in the gap.", "The moments are sizes, for each element's outermost atoms, however deep those lie. Each is within a sphere whose radius is about 0.4 of its atom's shortest bond, so a change in that bond at the face changes the value by that alone.", "The cut isn't flat, but goes round some atoms.", "The cut breaks 8.7 Ag–O (2.60 to 2.72 Å) and 2.9 Mo–O (2.03 Å) bonds per nm², besides 5.8 Ag–O (3.00 Å) contacts, for the two new faces together.", "In the slab's middle, the orbitals that have a U started from the crystal's own filling. Near its faces they went on from a thinner slab's, which had started from that too. The free atoms were slightly shaken. The outer ions' other fillings weren't searched, and one may lie lower.", "The slab is bare and stoichiometric. A learned potential (PET-OMat) chose its cut and starting positions, from which r²SCAN+U relaxed it, with its middle held. A reconstruction may have been missed.", "The remaining notes are on the crystal's structure and ground state.", "The gap in r²SCAN+U may be too narrow, but a U on Mo or W can also open a gap in a crystal that is really a metal.", "r²SCAN+U can choose the wrong magnetic order, or give one to a crystal that really has none.", "A U can give moments to a compound with one d electron that really has none, as it does the metal SrVO₃, and VO₂, whose ions really pair."], "caution": "Some of these results are doubtful; see the notes after them.", "structure": {"cell": {"a": 8.147, "b": 6.404, "c": 10.541, "beta": 110.93}, "sites": [["Ag", "2e", -0.016, 0.25, 0.2333], ["Mo", "2e", 0.3292, 0.25, 0.8765], ["Mo", "2e", 0.7485, 0.25, 0.5059], ["Mo", "2e", 0.7647, 0.25, 0.8289], ["P", "2e", 0.3435, 0.25, 0.5607], ["P", "2e", 0.3775, 0.25, 0.1999], ["O", "2e", 0.2747, 0.25, 0.6782], ["O", "2e", 0.4452, 0.25, 0.0814], ["O", "2e", 0.5332, 0.25, 0.3329], ["O", "2e", 0.5443, 0.25, 0.6139], ["O", "2e", 0.5696, 0.25, 0.8836], ["O", "2e", 0.8736, 0.25, 0.7022], ["O", "2e", 0.9026, 0.25, 0.4345], ["O", "2e", 0.9369, 0.25, 0.9756], ["O", "4f", 0.2079, 0.0307, 0.8709], ["O", "4f", 0.2581, 0.06, 0.1906], ["O", "4f", 0.2693, 0.0594, 0.4706]], "relaxed_in": "r²SCAN+U (U = 2.7 eV on Mo)", "starting_structure": "a measured one from the Crystallography Open Database", "slab": {"atoms": 120, "thickness_A": 22.3, "surface_cell": {"a": 6.4, "b": 10.78, "gamma": 90.0}}}, "values": {"surface_energy_J_per_m2": 0.42, "ionisation_energy_eV": 6.44, "electron_affinity_eV": 4.69, "ionisation_energy_hse06_eV": 6.6, "electron_affinity_hse06_eV": 4.53, "gap_at_face_eV": 1.44, "empty_surface_states_below_conduction_bottom_eV": 0.31, "tensile_surface_stress_averaged_over_directions_N_per_m": -0.2, "outer_atoms_move_out_from_slab_middle_A": {"Ag": -1.2}, "moment_within_spheres_of_topmost_atoms_μB": {"Mo": 0.0}, "their_moment_within_spheres_in_the_crystal_μB": {"Mo": 0.0}}, "ground_state": {"method": "r²SCAN+U", "program": "dft", "energy_above_hull_meV_per_atom": 4, "magnetic_order": "ferromagnetic", "kind_of_order_is_decided_in_this_method": false}, "notes_on_the_results": {"notes": ["Relaxing moves Ag atoms by up to 1.5 Å, so the values are of a face that has rearranged, and may no longer end as it was cut.", "In HSE06 the crystal and the slab may have their open shells in different states, so its band edges are less sure.", "Another cut of this face gives 0.47 J/m².", "The remaining notes are on the crystal's structure and ground state.", "The magnetic order is undecided, since the lowest states are too close to rank with confidence.", "The gap depends on the order: in r²SCAN+U and on the same k-points, another state, with opposed spins and no net moment, has a gap that is 0.16 eV wider."]}, "run_times": {"this_property": ["The learned potential PET-OMat, first guess at the structure, which DFT may not use (40 atoms): 21 s on 4 vCPUs (AMD EPYC).", "The learned potential PET-OMat, screening and relaxations of candidate slabs, 4 runs: from 5.3 min (at most 96 atoms, 1 face) to 20 min (at most 200 atoms, 7 faces) on 16 vCPUs (AMD EPYC), summing to 40 min.", "r²SCAN+U relaxation in a fixed cell, 10 runs (spin-polarised): from 78 s (40 atoms, 32 k-points, 7 steps) to 6.8 min (120 atoms, 6 k-points, cell with vacuum, 9 steps) on 16 vCPUs (AMD EPYC), summing to 34 min.", "r²SCAN+U single point, 13 runs (spin-polarised): from 24 s (40 atoms, 32 k-points) to 3.6 min (120 atoms, 8 k-points, cell with vacuum) on 16 vCPUs (AMD EPYC), summing to 18 min.", "r²SCAN+U single point with band energies, 4 runs (spin-polarised): from 13 s (40 atoms, 18 k-points, bands at 1 k-point) to 6.7 min (120 atoms, 8 k-points, bands at 17 k-points, cell with vacuum) on 16 vCPUs (AMD EPYC), summing to 18 min.", "HSE06 single point with band energies (40 atoms, 18 k-points, bands at 3 k-points, spin-polarised): 77 s on 32 vCPUs (AMD EPYC).", "PBEsol+U single point, 2 runs (40 atoms, 9 k-points, spin-polarised): 16 to 17 s each on 4 vCPUs (AMD EPYC).", "PBEsol+U search for the lowest filling of the orbitals (40 atoms, 9 k-points, spin-polarised, light settings): 85 s on 4 vCPUs (AMD EPYC).", "HSE06 single point with band energies (40 atoms, 18 k-points, bands at 3 k-points, spin-polarised): 6.2 min on 32 vCPUs (AMD EPYC).", "HSE06 single point, 3 runs (80 atoms, 4 k-points, spin-polarised, cell with vacuum): 49 to 78 min each on 32 vCPUs (AMD EPYC), summing to 3.0 h.", "Together these used 129 vCPU-hours.", "These runs were for 4 cuts of its faces together."]}}